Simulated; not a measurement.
{"formula": "Ca2TaVO6", "space_group": "P-1", "property": "refractive index and optical absorption", "method": {"name": "r²SCAN+U by independent particles, moved to HSE06's gap, without excitons, local fields, phonons or spin–orbit coupling", "program": "dft", "known_error": "We have no test on magnets, and in our tests on 54 other crystals with direct gaps over 1.2 eV, it missed the refractive index measured below the gap by 3% on average."}, "notes": ["The onsets share the error of HSE06's gap. In our tests on seven magnetic oxides of Ti or V, HSE06's gap was 0.9 to 2.2 eV wider than the measured one.", "The remaining notes are on the crystal's structure and ground state.", "In our tests on oxides, the gap in r²SCAN with a U missed measured ones by 0.5 eV on average, and was about as often too wide as too narrow.", "r²SCAN+U can choose the wrong magnetic order, or give one to a crystal that really has none.", "With a U, an order of the d orbitals can distort a crystal far more than it really does."], "caution": "Some of these results are doubtful; see the notes after them.", "values": {"refractive_index_at_long_wavelengths": 2.14, "electronic_permittivity": 4.58, "refractive_index_at_589_nm": 2.27, "refractive_index_at_589_nm_by_polarisation": {"at 28° from a": 2.14, "at 28° from b": 2.15, "along c": 2.49}, "birefringence_at_long_wavelengths": 0.172, "birefringence_at_589_nm": 0.356, "abbe_number": 6.7, "onset_of_direct_absorption_at_1_per_μm_eV": 2.88, "onset_above_band_gap_eV": 0.16, "onset_of_direct_absorption_at_10_per_μm_eV": 2.88, "direct_absorption_at_589_nm_per_μm": 0, "efficiency_of_an_ideal_solar_cell_0.5_μm_thick_by_direct_absorption_percent": 5.1}, "structure": {"cell": {"a": 5.434, "b": 5.595, "c": 7.693, "alpha": 90.08, "beta": 90.12, "gamma": 90.15}, "sites": [["Ca", "2i", 0.0089, 0.5409, 0.2499], ["Ca", "2i", 0.4867, 0.0611, 0.2505], ["Ta", "1a", 0, 0, 0], ["Ta", "1b", 0, 0, 0.5], ["V", "1e", 0.5, 0.5, 0], ["V", "1h", 0.5, 0.5, 0.5], ["O", "2i", 0.0928, 0.0279, 0.7502], ["O", "2i", 0.1965, 0.2865, 0.0489], ["O", "2i", 0.1995, 0.2899, 0.4537], ["O", "2i", 0.289, 0.802, 0.4545], ["O", "2i", 0.2917, 0.7982, 0.0446], ["O", "2i", 0.4172, 0.5239, 0.75]], "relaxed_in": "r²SCAN+U (U = 1 eV on V)", "starting_structure": "a calculated one from the Materials Project"}, "ground_state": {"method": "r²SCAN+U", "program": "dft", "energy_above_hull_meV_per_atom": 14, "magnetic_order": "antiferromagnetic"}, "notes_on_the_results": {"notes": ["Every transition is moved up by 1.51 eV, which makes the least direct gap 2.88 eV, as in HSE06. The band gap in HSE06 is 2.72 eV, and without phonons nothing is absorbed between the two.", "The transition across r²SCAN+U's least direct gap is weak: its Kane energy 2|p|²/m is 0.41 eV, as a mean over polarisations. That is summed over the 2 transitions within about 0.03 eV of the lowest. No transition at that point up to 3.0 eV higher has a mean Kane energy of 1 eV. But absorption is strong just above that gap, so the transition across the least direct gap doesn't describe the edge.", "Some polarisation reaches 1 per μm at 2.88 eV, and at 3.80 eV all of them do, a spread of 0.92 eV. The first polarisation lies along c and the last at 3° from c, 2° apart. In between, the strongest absorption falls back to 0.13 per μm, at 3.59 eV.", "Up to 10 eV, the mean ε₂, smoothed by 0.1 eV, has 5 peaks, of which the lowest in energy and the most prominent are 4.9 at 3.0 eV, 1.2 at 3.8 eV, 1.3 at 4.6 eV and 5.8 at 7.5 eV.", "Sunlight (AM1.5G) offers 3.8 mA/cm² above the band gap of 2.72 eV, of which a film 500 nm thick on a mirror, with no reflection at its front, absorbs 2.3 by direct transitions. With only the radiative loss of a perfect absorber with that gap, a film's efficiency would be 5.1%. That is as uncertain as the absorption near the edge.", "The shift exceeds the gap that it corrects, so the strength of the absorption near the edge is uncertain. Where that absorption is strong, the index is uncertain too, even at long wavelengths. In a magnet one shift for all transitions is crude, and those within an ion's own shell, which colour many such crystals, are missing.", "The remaining notes are on the crystal's structure and ground state.", "The crystal's structure is within 0.1 Å of space group P2_1/m.", "The crystal's relaxation began in space group P2_1/m with 20 atoms in the primitive cell, and didn't keep that symmetry.", "The crystal lies 14 meV per atom above another structure of this formula, one from Alexandria in space group P2_1/c."]}, "run_times": {"this_property": ["HSE06 single point with band energies (40 atoms, 18 k-points, bands at 9 k-points, spin-polarised): 3.5 min on 32 vCPUs (Intel Xeon).", "r²SCAN+U single point with independent-particle optics (40 atoms, 84 k-points, 351 bands, k·p interpolation between the k-points, spin-polarised): 3.8 min on 16 vCPUs (AMD EPYC).", "r²SCAN+U single point with independent-particle optics (40 atoms, 84 k-points, 1 k-point for the optics, 130 empty bands, spin-polarised): 94 s on 16 vCPUs (AMD EPYC).", "Together these used 3.3 vCPU-hours."]}}